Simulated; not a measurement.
{"formula": "Bi13O20", "space_group": "I23", "property": "piezoelectric response", "method": {"name": "r²SCAN, from the Berry phases and stresses of strained cells, the Born charges and the vibrations at Γ, at 0 K, with those charges from Berry phases, and with the electronic permittivity in HSE06, in its magnetic order", "program": "dft", "known_error": "In our tests of r²SCAN on three crystals like wurtzite, d₃₃ was 2 to 20% from the measured one, and a soft crystal's coefficients, or those whose electrons' and atoms' parts largely cancel, can be much further off; none of those tests was on a magnet."}, "notes": ["Perturbation theory here doesn't take r²SCAN with spin, so the electronic permittivity, on which k² and g rest in part, is HSE06's. In our tests HSE06's electronic permittivity was 5% below the measured one in MnO, and 7 to 25% below PBEsol+U's in four oxides.", "The coefficients are the independent ones of one domain, in Voigt's notation, with x along a and y in the plane of a and b. e is for a held strain, and d for a free crystal. Both change sign in the inverted crystal.", "The values leave out spin–orbit coupling.", "The remaining notes are on the crystal's structure and ground state.", "r²SCAN can choose the wrong magnetic order, or give one to a crystal that really has none."], "caution": "Some of these results are doubtful; see the notes after them.", "structure": {"cell": {"a": 10.322}, "sites": [["Bi", "2a", 0, 0, 0], ["Bi", "24f", 0.016, 0.1772, 0.6789], ["O", "8c", 0.1187, 0.1187, 0.1187], ["O", "8c", 0.3133, 0.3133, 0.3133], ["O", "24f", 0.0091, 0.3665, 0.2584]], "relaxed_in": "r²SCAN", "starting_structure": "a calculated one from the Materials Project"}, "values": {"largest_longitudinal_e_C_per_m2": 0.95, "largest_longitudinal_d_pC_per_N": 18.5, "largest_shear_d_pC_per_N": 32.1, "size_of_hydrostatic_d_pC_per_N": 0.0, "largest_longitudinal_g_mV_m_per_N": 33.6, "largest_thickness_coupling_k2_percent": 1.8, "largest_shear_thickness_coupling_k2_percent": 4.8, "largest_clamped_film_e31f_C_per_m2": 1.09, "largest_harvesting_figure_GPa": 2.2, "e_C_per_m2": {"e14": -0.82}, "d_pC_per_N": {"d14": -32.1}, "elastic_constants_GPa": {"C11": 123, "C12": 25.2, "C44": 25.5}}, "ground_state": {"method": "r²SCAN", "program": "dft", "energy_above_hull_meV_per_atom": 24, "magnetic_order": "ferromagnetic", "kind_of_order_is_decided_in_this_method": false}, "notes_on_the_results": {"notes": ["Those differ slightly, which adds to the error of any difference between the runs, and can by itself fail a check.", "The longitudinal e is largest in size along [111], at −0.95 C/m². Of that, −0.12 comes from the electrons with the atoms held, and −0.83 from the atoms' shifts.", "A plate's most nearly longitudinal thickness vibration has a coupling k² of up to 1.8%, with the plate's normal along [111]. Along it, the static permittivity with the cell held is 59.3, and the stiffness against stretching is 92 GPa. A shear thickness vibration's k² is up to 4.8%, with the normal along (x, y, z) = (0.71, 0.00, 0.71). Its motion is along (x, y, z) = (0.00, 1.00, 0.00), with an e of 0.82 C/m² in size and a stiffness at zero field of 25.5 GPa. The static permittivity along that normal is 59.3.", "In a film that its substrate holds in the plane, the transverse coefficient e₃₁,f, which is the charge on its faces for a stretch in the plane, is up to 1.09 C/m² in size, with the film's normal along (x, y, z) = (0.40, 0.40, 0.83). With that normal, e₃₁,f is +1.09 C/m² for a stretch along (x, y, z) = (0.71, −0.71, 0.00), against +0.29 for one across that. Of the +1.09, +0.13 comes from the electrons with the atoms held, and +0.96 from the atoms' shifts. The harvesting figure e₃₁,f²/ε is up to 2.2 GPa, with the normal along (x, y, z) = (0.40, 0.40, 0.83), where the film's relative permittivity is 60.7.", "In size, the largest longitudinal d is 18.5 pC/N, along [111]. The largest voltage coefficient g of a plate with electrodes on its faces, which is d over the free crystal's permittivity, both along its normal, is 33.6 mV m/N, along [111]. The largest shear coefficient of any cut is 32.1 pC/N in size, with the field along [001], and the shear in the plane normal to the field. The crystal isn't polar, so an equal pressure on all sides gives no polarisation.", "For comparison, the crystal was relaxed again and calculated wholly in PBEsol. Its volume there is 2.0% smaller. Its gap on the k-mesh is then 0.31 eV. That gives a largest longitudinal e of 0.35 C/m² and d of 7.1 pC/N. That relaxation, and any run in PBEsol with phonons or Berry phases, count in this record's times, but not in its values.", "The remaining notes are on the crystal's structure and ground state.", "The magnetic order is undecided, since the lowest states are too close to rank with confidence.", "The gap depends on the order: in r²SCAN and on the same k-points, another state, with opposed spins and no net moment, has a gap that is 0.06 eV wider.", "Where a spin is spread over several atoms, as here, the gap in r²SCAN was typically about half of HSE06's in our tests."]}, "run_times": {"this_property": ["r²SCAN finite-difference Γ-point phonons with their ground state (33 atoms, 4×4×4 k-mesh, spin-polarised): 16 min on 16 vCPUs (AMD EPYC).", "r²SCAN single point with Berry-phase polarisation, 21 runs (33 atoms, spin-polarised): from 31 s to 2.8 min (both of those: 5×5×5 k-mesh) on 16 vCPUs (AMD EPYC), summing to 43 min.", "HSE06 single point (33 atoms, 3×3×3 k-mesh, spin-polarised): 1.7 min on 16 vCPUs (AMD EPYC).", "HSE06 DFPT permittivity and Born charges with their ground state (33 atoms, 3×3×3 k-mesh, further k-points of its own for the field's response, spin-polarised): 15 min on 32 vCPUs (AMD EPYC).", "r²SCAN finite-difference Γ-point phonons with their ground state (33 atoms, 6×6×6 k-mesh, spin-polarised): 70 min on 16 vCPUs (AMD EPYC).", "PBEsol single point (33 atoms, 3×3×3 k-mesh, spin-polarised): 26 s on 4 vCPUs (AMD EPYC).", "PBEsol single point (33 atoms, 5×5×5 k-mesh, spin-polarised): 20 s on 16 vCPUs (AMD EPYC).", "PBEsol relaxation (33 atoms, 32 k-points, spin-polarised, 7 steps): 28 s on 16 vCPUs (AMD EPYC).", "PBEsol single point with band energies, 2 runs (33 atoms, 5×5×5 k-mesh, spin-polarised): 20 s (bands at 4 k-points) and 34 s (bands at 22 k-points) on 16 vCPUs (AMD EPYC).", "PBEsol DFPT Γ-point phonons, permittivity and Born charges with their ground state (33 atoms, 5×5×5 k-mesh, further k-points of its own for the field's response, spin-polarised): 10 min on 16 vCPUs (AMD EPYC).", "PBEsol single point with Berry-phase polarisation, 3 runs (33 atoms, 5×5×5 k-mesh, spin-polarised): 20 to 68 s each on 16 vCPUs (AMD EPYC), summing to 2.6 min.", "Together these used 47 vCPU-hours."]}}